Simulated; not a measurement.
{"formula": "FeP4", "space_group": "P2_1/c", "property": "surface energy and band edges", "of": {"face": "(0 1 0)", "termination": "2 P, with Fe at 0.72 Å, 2 P at 1.53 Å, 2 P at 2.28 Å, Fe at 3.03 Å, 2 P at 3.78 Å, 2 P at 4.53 Å and Fe at 5.34 Å beneath it as cut"}, "method": {"name": "r²SCAN on a slab, with HSE06 for the band edges that are marked so", "program": "dft", "known_error": "In our tests on ten faces, ionisation energies were on average 0.4 eV off in HSE06 and 0.8 in r²SCAN, and up to 1.1 and 1.7 too low (MgO), and seven faces' affinities 0.3 and 0.4 eV off on average, and up to 0.9 and 1.2; the surface energy is untested."}, "notes": ["The slab has no spin, so any moment that Fe would take up at the face is left out.", "The band edges are the crystal's own, and leave out the face's states in the gap.", "The cut breaks 12.6 Fe–P (2.21 to 2.31 Å) and 6.3 P–P (2.24 Å) bonds per nm², for the two new faces together.", "The slab is bare and stoichiometric. A learned potential (PET-OMat) chose its cut and starting positions, from which r²SCAN relaxed it, with its middle held. A reconstruction may have been missed.", "The remaining notes are on the crystal's structure and ground state.", "A real form can lie above another if it is made at high pressure or temperature. DFT can also misrank two forms, as r²SCAN puts rutile above anatase, and hcp Co above bcc.", "r²SCAN puts the magnetic metals Cr, Fe and Co too low in energy beside many of their compounds, so one that has been made can seem unstable, most of all where that element is among its competing phases.", "The gap in r²SCAN is typically 20 to 30% too narrow, by our tests."], "caution": "Some of these results are doubtful; see the notes after them.", "values": {"surface_energy_J_per_m2": 1.51, "ionisation_energy_eV": 5.28, "electron_affinity_eV": 4.05, "ionisation_energy_hse06_eV": 5.66, "electron_affinity_hse06_eV": 3.62, "gap_at_face_eV": 0.75, "empty_surface_states_below_conduction_bottom_eV": 0.48, "tensile_surface_stress_averaged_over_directions_N_per_m": 0.9, "outer_atoms_move_out_from_slab_middle_A": {"P": {"least": -0.17, "greatest": 0.0}}}, "structure": {"cell": {"a": 4.615, "b": 13.641, "c": 6.997, "beta": 101.57}, "sites": [["Fe", "2a", 0, 0, 0], ["Fe", "4e", 0.1426, 0.1695, 0.3812], ["P", "4e", 0.0725, 0.7249, 0.8644], ["P", "4e", 0.1961, 0.5535, 0.2506], ["P", "4e", 0.2636, 0.6129, 0.6953], ["P", "4e", 0.3455, 0.1072, 0.1465], ["P", "4e", 0.3686, 0.056, 0.5706], ["P", "4e", 0.4927, 0.2195, 0.9686]], "relaxed_in": "r²SCAN", "starting_structure": "a calculated one from the Materials Project", "slab": {"atoms": 60, "thickness_A": 27.3, "surface_cell": {"a": 4.62, "b": 7.0, "gamma": 101.6}}}, "ground_state": {"method": "r²SCAN", "program": "dft", "energy_above_hull_meV_per_atom": 6, "magnetic_order": "none"}, "notes_on_the_results": {"notes": ["Relaxing forms new P–P bonds of 2.29 Å in place of severed ones.", "The band edges in HSE06 rest on its gap for the crystal, of 2.04 eV. If this gap lies between the filled and the empty d levels of Fe, HSE06 may overstate it, since in pyrite it sets such levels over 1 eV farther apart than GW does (Zhang and Jiang, 2021, Front. Chem. 9, 747972).", "Another cut of this face gives 1.7 J/m².", "The remaining notes are on the crystal's structure and ground state.", "The crystal lies 6 meV per atom above another structure of this formula, a measured one (COD 1539808) in space group C2/c."]}, "run_times": {"this_property": ["The learned potential PET-OMat, first guess at the structure, which DFT may not use (30 atoms): 13 s on 4 vCPUs (AMD EPYC).", "The learned potential PET-OMat, screening and relaxations of candidate slabs, 3 runs (at most 128 atoms): from 2.3 min (1 face) to 11 min (13 faces) on 16 vCPUs (AMD EPYC), summing to 16 min.", "r²SCAN relaxation in a fixed cell, 12 runs (cell with vacuum): from 21 s (30 atoms, 12 k-points, 8 steps) to 5.8 min (180 atoms, 12 k-points, 8 steps) on 16 vCPUs (AMD EPYC), summing to 21 min.", "r²SCAN single point, 21 runs: from 12 s (30 atoms, 105 k-points) to 5.1 min (180 atoms, 24 k-points, cell with vacuum) on 16 vCPUs (AMD EPYC), summing to 28 min.", "r²SCAN single point, 2 runs (30 atoms): 26 s (40 k-points) and 30 s (12 k-points, cell with vacuum) on 4 vCPUs (AMD EPYC).", "r²SCAN single point with band energies, 5 runs (cell with vacuum): from 1.8 min (60 atoms, 35 k-points, bands at 29 k-points) to 7.0 min (180 atoms, 24 k-points, bands at 14 k-points) on 16 vCPUs (AMD EPYC), summing to 19 min.", "r²SCAN single point with band energies, 2 runs (30 atoms, bands at 1 k-point): 16 s (24 k-points) and 27 s (36 k-points) on 4 vCPUs (AMD EPYC).", "HSE06 single point with band energies (30 atoms, 36 k-points, bands at 7 k-points): 47 s on 32 vCPUs (AMD EPYC).", "HSE06 single point (120 atoms, 6 k-points, cell with vacuum): 13 min on 32 vCPUs (Intel Xeon).", "HSE06 single point, 4 runs (cell with vacuum): from 65 s (30 atoms, 12 k-points) to 4.2 min (60 atoms, 10 k-points) on 16 vCPUs (AMD EPYC), summing to 11 min.", "Together these used 32 vCPU-hours.", "These runs were for 5 cuts of its faces together."]}}